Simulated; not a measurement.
{"formula": "Mg3Rh4Al", "space_group": "P4/mmm", "property": "optical response and colour of a metal", "method": {"name": "r²SCAN", "program": "dft", "known_error": "In our tests on 21 metals, its reflectance near 633 nm missed the measured one by 4 percentage points in the median, but by 19 to 28 in copper, TiN and AuAl₂, and in an earlier test by 38 in VN."}, "notes": ["The spectrum is that of independent particles, without local fields or spin–orbit coupling. The free electrons' damping isn't calculated, but taken as 0.1 eV. The transitions between bands are smeared by 0.1 eV, and their lifetimes, which would smooth peaks and dips, are left out.", "A reflectance is a flat surface's at normal incidence, and the colour is that of its mirror reflection in daylight. They and ε are means over polarisations. The film is free-standing and has that mean ε, and the sunlight is AM1.5G. The sphere is far smaller than the wavelength, and a value for a range is a mean over photon energy.", "The lowest plasmon is taken as the first energy at which ε₁ rises through zero with an ε₂ under 2, or under 5 if that zero is sharp. The strongest peak of energy loss can lie far higher. Over 8 eV ε₁ often grazes zero, so the plasmon can be many eV wide, and another zero could have counted. Its energy hasn't been tested against measurement."], "structure": {"cell": {"a": 3.043, "c": 12.368}, "sites": [["Mg", "1a", 0, 0, 0], ["Mg", "2g", 0, 0, 0.253], ["Rh", "2h", 0.5, 0.5, 0.1272], ["Rh", "2h", 0.5, 0.5, 0.3849], ["Al", "1b", 0, 0, 0.5]], "relaxed_in": "r²SCAN", "starting_structure": "a calculated one from the Alexandria database"}, "values": {"unscreened_plasma_energy_of_free_electrons_eV": 6.24, "least_unscreened_plasma_energy_over_polarisations_eV": 5.34, "polarisation_of_plasmon_and_onset": "across c", "lowest_plasmon_eV": 16.03, "interband_onset_eV": null, "reflectance_percent": {"450 nm": 51, "550 nm": 54, "633 nm": 58, "650 nm": 58}, "permittivity_at_633_nm": {"ε1": -5.9, "ε2": 13}, "interband_ε2": {"0.5 eV": 34, "0.75 eV": 28, "1 eV": 15, "1.25 eV": 12, "1.5 eV": 13, "2 eV": 12, "3 eV": 8.9, "5 eV": 5.1}, "plasmonic_quality_−ε1/ε2_at_633_nm": 0.45, "colour_CIELAB": {"L*": 79, "a*": 1, "b*": 3, "C*": 4}, "sunlight_absorbed_by_an_opaque_piece_percent": 34, "daylight_through_a_10_nm_film_percent": 34, "width_of_hyperbolic_range_eV": 0.0, "absorption_of_a_small_sphere_in_water_um2_per_um3": {"400 to 700 nm": 24, "700 to 1350 nm": 6.4}, "mean_interband_ε2_from_800_to_2500_nm": 19}, "ground_state": {"method": "r²SCAN", "program": "dft", "energy_above_hull_meV_per_atom": 8, "magnetic_order": "none"}, "notes_on_the_results": {"notes": ["The DFT code found the electrons' ground state again for the spectrum, with its own PAW datasets, at the structure that an earlier build had relaxed. The spectrum's ε₁ includes, at each photon energy, the part from the empty bands above those that are summed, and from the atoms' cores where their datasets allow that.", "The free electrons' plasma energy is 6.24 eV (6.6 across c and 5.3 along c). The plasmon is given for light polarised across c, where the crystal conducts best. That polarisation's ε₁ first rises through zero at 4.76 eV, but with an ε₂ of 4.5 that is too damped to count as a plasmon. With such a loss a zero counts only if its width is under a fifth of its energy, and this one's width is 3.05 eV. The lowest zero that is sharp, or has little loss, is the plasmon at 16.03 eV.", "Up to 8 eV, the mean ε₂ of the transitions between bands has a local peak of 6.1 at 5.3 eV. For light polarised across c, the ε₂ of the transitions between bands is already over 1 at 0.3 eV, the lowest energy that is looked at, so no onset is given. A clear window, in which it stays under 1 just above the plasmon, is looked for only where the plasmon lies under 5 eV.", "At 633 nm, depending on the polarisation, it reflects 56% across c and 60% along c, a contrast of 4 points.", "Between 0.5 and 5 eV, a small sphere of it in water absorbs with its most prominent peak at 4.53 eV, where its cross-section for each volume is 71 μm² per μm³ and ε is −0.58 + 4.9i for the polarisation that absorbs most. The sphere's plasmon needs ε₁ near −3.5 and a small ε₂.", "From 5.24 eV to 5.52 eV, ε₁ is negative for one polarisation and positive for another, and that is the widest of several such stretches. But to count as hyperbolic it has to be larger in size than ε₂ in both, and no such range is 0.05 eV wide. Within that stretch it comes nearest at 5.38 eV, where ε is 0.68 + 5.9i across c and −0.78 + 6.8i along c.", "ε₁ only grazes zero at the plasmon of 16.03 eV, so a small change in ε₁ would remove that crossing. At energies just above the plasmon it stays under 0.01, and it turns negative again at 16.14 eV. Its widest positive stretch after that is from 17.35 eV to the spectrum's end, at 24.00 eV.", "The remaining notes are on the crystal's structure and ground state.", "The crystal lies 8 meV per atom above another structure of this formula, one built by analogy with a form of Sc₃Rh₄Al, in space group R-3m."]}, "run_times": {"this_property": ["r²SCAN single point with independent-particle optics (8 atoms, 512 k-points, 57 empty bands, k·p interpolation between 128 of the k-points): 56 s on 16 vCPUs (Intel Xeon)."]}}